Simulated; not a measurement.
{"material": "amorphous Sc₀.₈Hf₀.₂O₁.₆ on GaN", "family": "amorphous insulators on GaN and silicon carbide", "design": {"channel": "GaN", "host": "Sc", "guest": "Hf", "share": 0.2, "nitrogen": 0}, "what": "one periodic stack of amorphous Sc₀.₈Hf₀.₂O₁.₆ and GaN(0001), with two interfaces", "formula": "Ga120Hf8Sc32H18N120O73", "method": "Quenched from the melt with the learned potential PET-MAD, and partly relaxed in r²SCAN with the channel's inner planes held. The barriers use this stack's line-up, HSE06 edges for the channel, and dielectric-dependent PBE0 edges for the vibrating glass. The channel is two mirrored halves, whose backs are capped with hydrogen and face each other across a gap.", "check_against_measurements": {"summary": "Barriers for holes were compared with 18 photoemission values from three groups, mostly of simple oxides on GaN. A change of insulator within one group's values was 0.63 eV off, against 1.03 eV for predicting no change, but among the metal oxides alone it was hardly better than predicting no change. Barriers for electrons failed the same check (1.6 eV off, no better than no change), and oxynitrides, the interface's own dipole and the other properties are unchecked.", "properties": {"barrier for holes": {"bar": "missed, with an error in a change of 0.63 eV, where 0.5 was allowed and predicting no change gives 1.03", "least_change_taken_as_resolved": "0.65 eV"}}, "failed": {"barrier for electrons": "an error in a change of 1.63 eV, against a bar of 0.50 and 1.60 for predicting no change"}}, "known_limit": "Against 12 measured cases on GaN and SiC, ten of this method's conduction edges were within about 0.8 eV, as often high as low. MgO's was about 3 eV too low, and that of an oxide of Al and Ti 1.5 eV too high. So a change in the barrier for electrons between insulators was no better than predicting none.", "caveats": ["By our own rule, a cell is partly crystallised if its cations' strongest Bragg peak is over half a perfect crystal's. Glassy ones have 0.15 to 0.4 of it, and some lie between.", "The hybrid's gaps of these glasses can miss those of real films by about 2 eV either way. Silica's is 9.9 eV against a measured 8.9 (Afanas'ev and Stesmans, 2000), and MgO's barriers on GaN are 2.3 eV for holes and 0.1 for electrons, against a measured 1.2 and 2.8 (Supardan and colleagues, 2019)."], "quench_ps": 13.8, "partly_crystallised": false, "strongest_bragg_peak_of_the_cations": 0.202, "barriers_ev": {"electrons": 1.5, "holes": 1.322}, "r2scan_gap_at_one_k_point_ev": 2.426, "largest_force_left_ev_angstrom": 0.072, "structure_from_learned_potential": {"lattice_angstrom": [[9.567, 5.524, 0.0], [-9.567, 5.524, 0.0], [0.0, 0.0, 44.549]], "sites_fractional": [["Ga", 0.0033, 0.5014, 0.625], ["Ga", 0.1702, 0.8339, 0.6307], ["Ga", 0.0054, 0.0033, 0.6318], ["Ga", 0.1709, 0.3335, 0.6273], ["Ga", 0.3353, 0.6704, 0.6297], ["Ga", 0.3367, 0.1679, 0.6302], ["Ga", 0.502, 0.5018, 0.6289], ["Ga", 0.6696, 0.8345, 0.631], ["Ga", 0.5028, 0.0023, 0.6306], ["Ga", 0.667, 0.3357, 0.63], ["Ga", 0.8396, 0.6694, 0.6301], ["Ga", 0.8348, 0.1658, 0.6287], ["N", 0.1718, 0.671, 0.6142], ["N", 0.3359, 0.0002, 0.6161], ["N", 0.1697, 0.165, 0.6149], ["N", 0.3368, 0.5046, 0.6152], ["N", 0.504, 0.8369, 0.6157], ["N", 0.5006, 0.3352, 0.615], ["N", 0.6719, 0.6693, 0.6159], ["N", 0.8371, 0.9991, 0.6161], ["N", 0.668, 0.1689, 0.6159], ["N", 0.8331, 0.5009, 0.6148], ["N", 0.0046, 0.8361, 0.6165], ["N", 0.0013, 0.3311, 0.6139], ["Ga", 0.1685, 0.6684, 0.5709], ["Ga", 0.3337, 0.9999, 0.572], ["Ga", 0.1668, 0.1654, 0.5715], ["Ga", 0.334, 0.5011, 0.5713], ["Ga", 0.5009, 0.8341, 0.5719], ["Ga", 0.4997, 0.3333, 0.5715], ["Ga", 0.6677, 0.6675, 0.5719], ["Ga", 0.834, 0.9993, 0.5721], ["Ga", 0.6665, 0.1669, 0.5718], ["Ga", 0.8322, 0.5001, 0.5712], ["Ga", 0.0009, 0.834, 0.5722], ["Ga", 0.9999, 0.3322, 0.5706], ["N", 0.0, 0.5, 0.5572], ["N", 0.1667, 0.8333, 0.5572], ["N", 0.0, 0.0, 0.5572], ["N", 0.1667, 0.3333, 0.5572], ["N", 0.3333, 0.6667, 0.5572], ["N", 0.3333, 0.1667, 0.5572], ["N", 0.5, 0.5, 0.5572], ["N", 0.6667, 0.8333, 0.5572], ["N", 0.5, 0.0, 0.5572], ["N", 0.6667, 0.3333, 0.5572], ["N", 0.8333, 0.6667, 0.5572], ["N", 0.8333, 0.1667, 0.5572], ["Ga", 0.0, 0.5, 0.5132], ["Ga", 0.1667, 0.8333, 0.5132], ["Ga", 0.0, 0.0, 0.5132], ["Ga", 0.1667, 0.3333, 0.5132], ["Ga", 0.3333, 0.6667, 0.5132], ["Ga", 0.3333, 0.1667, 0.5132], ["Ga", 0.5, 0.5, 0.5132], ["Ga", 0.6667, 0.8333, 0.5132], ["Ga", 0.5, 0.0, 0.5132], ["Ga", 0.6667, 0.3333, 0.5132], ["Ga", 0.8333, 0.6667, 0.5132], ["Ga", 0.8333, 0.1667, 0.5132], ["N", 0.1667, 0.6667, 0.4989], ["N", 0.3333, 1.0, 0.4989], ["N", 0.1667, 0.1667, 0.4989], ["N", 0.3333, 0.5, 0.4989], ["N", 0.5, 0.8333, 0.4989], ["N", 0.5, 0.3333, 0.4989], ["N", 0.6667, 0.6667, 0.4989], ["N", 0.8333, 1.0, 0.4989], ["N", 0.6667, 0.1667, 0.4989], ["N", 0.8333, 0.5, 0.4989], ["N", 0.0, 0.8333, 0.4989], ["N", 1.0, 0.3333, 0.4989], ["Ga", 0.1667, 0.6667, 0.4549], ["Ga", 0.3333, 1.0, 0.4549], ["Ga", 0.1667, 0.1667, 0.4549], ["Ga", 0.3333, 0.5, 0.4549], ["Ga", 0.5, 0.8333, 0.4549], ["Ga", 0.5, 0.3333, 0.4549], ["Ga", 0.6667, 0.6667, 0.4549], ["Ga", 0.8333, 1.0, 0.4549], ["Ga", 0.6667, 0.1667, 0.4549], ["Ga", 0.8333, 0.5, 0.4549], ["Ga", 0.0, 0.8333, 0.4549], ["Ga", 1.0, 0.3333, 0.4549], ["N", 0.0, 0.5, 0.4406], ["N", 0.1667, 0.8333, 0.4406], ["N", 0.0, 0.0, 0.4406], ["N", 0.1667, 0.3333, 0.4406], ["N", 0.3333, 0.6667, 0.4406], ["N", 0.3333, 0.1667, 0.4406], ["N", 0.5, 0.5, 0.4406], ["N", 0.6667, 0.8333, 0.4406], ["N", 0.5, 0.0, 0.4406], ["N", 0.6667, 0.3333, 0.4406], ["N", 0.8333, 0.6667, 0.4406], ["N", 0.8333, 0.1667, 0.4406], ["Ga", 0.0, 0.5, 0.3966], ["Ga", 0.1667, 0.8333, 0.3966], ["Ga", 0.0, 0.0, 0.3966], ["Ga", 0.1667, 0.3333, 0.3966], ["Ga", 0.3333, 0.6667, 0.3966], ["Ga", 0.3333, 0.1667, 0.3966], ["Ga", 0.5, 0.5, 0.3966], ["Ga", 0.6667, 0.8333, 0.3966], ["Ga", 0.5, 0.0, 0.3966], ["Ga", 0.6667, 0.3333, 0.3966], ["Ga", 0.8333, 0.6667, 0.3966], ["Ga", 0.8333, 0.1667, 0.3966], ["N", 0.1667, 0.6667, 0.3823], ["N", 0.3333, 1.0, 0.3823], ["N", 0.1667, 0.1667, 0.3823], ["N", 0.3333, 0.5, 0.3823], ["N", 0.5, 0.8333, 0.3823], ["N", 0.5, 0.3333, 0.3823], ["N", 0.6667, 0.6667, 0.3823], ["N", 0.8333, 1.0, 0.3823], ["N", 0.6667, 0.1667, 0.3823], ["N", 0.8333, 0.5, 0.3823], ["N", 0.0, 0.8333, 0.3823], ["N", 1.0, 0.3333, 0.3823], ["H", 0.3333, 1.0, 0.3594], ["H", 0.1667, 0.1667, 0.3594], ["H", 0.3333, 0.5, 0.3594], ["H", 0.5, 0.8333, 0.3594], ["H", 0.6667, 0.6667, 0.3594], ["H", 0.6667, 0.1667, 0.3594], ["H", 0.8333, 0.5, 0.3594], ["H", 0.0, 0.8333, 0.3594], ["H", 1.0, 0.3333, 0.3594], ["Ga", 0.9952, 0.4992, 0.0014], ["Ga", 0.1619, 0.8347, 0.0012], ["Ga", 0.9992, 0.0035, 0.9998], ["Ga", 0.1663, 0.3335, 0.9983], ["Ga", 0.33, 0.6652, 1.0], ["Ga", 0.3301, 0.166, 0.0022], ["Ga", 0.4957, 0.4987, 0.0021], ["Ga", 0.6619, 0.829, 0.0001], ["Ga", 0.4972, 0.0, 0.9989], ["Ga", 0.6632, 0.333, 0.9993], ["Ga", 0.8292, 0.6688, 0.9986], ["Ga", 0.8314, 0.1681, 0.9977], ["N", 0.1631, 0.6671, 0.0141], ["N", 0.3312, 0.9988, 0.0146], ["N", 0.1647, 0.1683, 0.015], ["N", 0.3283, 0.4997, 0.0146], ["N", 0.4957, 0.8335, 0.0141], ["N", 0.4983, 0.3318, 0.015], ["N", 0.6637, 0.6647, 0.0153], ["N", 0.8289, 0.0004, 0.0131], ["N", 0.6645, 0.1652, 0.0133], ["N", 0.8295, 0.5021, 0.0141], ["N", 0.9959, 0.8346, 0.0143], ["N", 0.9989, 0.3329, 0.0136], ["Ga", 0.1665, 0.6667, 0.0583], ["Ga", 0.3337, 0.9998, 0.0584], ["Ga", 0.1662, 0.167, 0.0584], ["Ga", 0.3321, 0.4997, 0.0583], ["Ga", 0.4995, 0.8335, 0.0579], ["Ga", 0.5005, 0.3332, 0.0586], ["Ga", 0.667, 0.6667, 0.0585], ["Ga", 0.8327, 0.0005, 0.0575], ["Ga", 0.6667, 0.1663, 0.0575], ["Ga", 0.8325, 0.5006, 0.058], ["Ga", 0.999, 0.8334, 0.0581], ["Ga", 0.0001, 0.3327, 0.0578], ["N", 0.0, 0.5, 0.0727], ["N", 0.1667, 0.8333, 0.0727], ["N", 0.0, 0.0, 0.0727], ["N", 0.1667, 0.3333, 0.0727], ["N", 0.3333, 0.6667, 0.0727], ["N", 0.3333, 0.1667, 0.0727], ["N", 0.5, 0.5, 0.0727], ["N", 0.6667, 0.8333, 0.0727], ["N", 0.5, 0.0, 0.0727], ["N", 0.6667, 0.3333, 0.0727], ["N", 0.8333, 0.6667, 0.0727], ["N", 0.8333, 0.1667, 0.0727], ["Ga", 0.0, 0.5, 0.1166], ["Ga", 0.1667, 0.8333, 0.1166], ["Ga", 0.0, 0.0, 0.1166], ["Ga", 0.1667, 0.3333, 0.1166], ["Ga", 0.3333, 0.6667, 0.1166], ["Ga", 0.3333, 0.1667, 0.1166], ["Ga", 0.5, 0.5, 0.1166], ["Ga", 0.6667, 0.8333, 0.1166], ["Ga", 0.5, 0.0, 0.1166], ["Ga", 0.6667, 0.3333, 0.1166], ["Ga", 0.8333, 0.6667, 0.1166], ["Ga", 0.8333, 0.1667, 0.1166], ["N", 0.1667, 0.6667, 0.131], ["N", 0.3333, 1.0, 0.131], ["N", 0.1667, 0.1667, 0.131], ["N", 0.3333, 0.5, 0.131], ["N", 0.5, 0.8333, 0.131], ["N", 0.5, 0.3333, 0.131], ["N", 0.6667, 0.6667, 0.131], ["N", 0.8333, 1.0, 0.131], ["N", 0.6667, 0.1667, 0.131], ["N", 0.8333, 0.5, 0.131], ["N", 0.0, 0.8333, 0.131], ["N", 1.0, 0.3333, 0.131], ["Ga", 0.1667, 0.6667, 0.1749], ["Ga", 0.3333, 1.0, 0.1749], ["Ga", 0.1667, 0.1667, 0.1749], ["Ga", 0.3333, 0.5, 0.1749], ["Ga", 0.5, 0.8333, 0.1749], ["Ga", 0.5, 0.3333, 0.1749], ["Ga", 0.6667, 0.6667, 0.1749], ["Ga", 0.8333, 1.0, 0.1749], ["Ga", 0.6667, 0.1667, 0.1749], ["Ga", 0.8333, 0.5, 0.1749], ["Ga", 0.0, 0.8333, 0.1749], ["Ga", 1.0, 0.3333, 0.1749], ["N", 0.0, 0.5, 0.1893], ["N", 0.1667, 0.8333, 0.1893], ["N", 0.0, 0.0, 0.1893], ["N", 0.1667, 0.3333, 0.1893], ["N", 0.3333, 0.6667, 0.1893], ["N", 0.3333, 0.1667, 0.1893], ["N", 0.5, 0.5, 0.1893], ["N", 0.6667, 0.8333, 0.1893], ["N", 0.5, 0.0, 0.1893], ["N", 0.6667, 0.3333, 0.1893], ["N", 0.8333, 0.6667, 0.1893], ["N", 0.8333, 0.1667, 0.1893], ["Ga", 0.0, 0.5, 0.2332], ["Ga", 0.1667, 0.8333, 0.2332], ["Ga", 0.0, 0.0, 0.2332], ["Ga", 0.1667, 0.3333, 0.2332], ["Ga", 0.3333, 0.6667, 0.2332], ["Ga", 0.3333, 0.1667, 0.2332], ["Ga", 0.5, 0.5, 0.2332], ["Ga", 0.6667, 0.8333, 0.2332], ["Ga", 0.5, 0.0, 0.2332], ["Ga", 0.6667, 0.3333, 0.2332], ["Ga", 0.8333, 0.6667, 0.2332], ["Ga", 0.8333, 0.1667, 0.2332], ["N", 0.1667, 0.6667, 0.2476], ["N", 0.3333, 1.0, 0.2476], ["N", 0.1667, 0.1667, 0.2476], ["N", 0.3333, 0.5, 0.2476], ["N", 0.5, 0.8333, 0.2476], ["N", 0.5, 0.3333, 0.2476], ["N", 0.6667, 0.6667, 0.2476], ["N", 0.8333, 1.0, 0.2476], ["N", 0.6667, 0.1667, 0.2476], ["N", 0.8333, 0.5, 0.2476], ["N", 0.0, 0.8333, 0.2476], ["N", 1.0, 0.3333, 0.2476], ["H", 0.3333, 1.0, 0.2705], ["H", 0.1667, 0.1667, 0.2705], ["H", 0.3333, 0.5, 0.2705], ["H", 0.5, 0.8333, 0.2705], ["H", 0.6667, 0.6667, 0.2705], ["H", 0.6667, 0.1667, 0.2705], ["H", 0.8333, 0.5, 0.2705], ["H", 0.0, 0.8333, 0.2705], ["H", 1.0, 0.3333, 0.2705], ["O", 0.8379, 0.165, 0.6705], ["O", 0.5138, 0.8372, 0.7213], ["O", 0.8987, 0.9842, 0.9067], ["O", 0.017, 0.5017, 0.6654], ["O", 0.319, 0.8303, 0.9107], ["O", 0.3133, 0.6656, 0.9579], ["Sc", 0.6775, 0.5201, 0.6922], ["Sc", 0.6292, 0.6288, 0.9341], ["O", 0.7358, 0.2923, 0.7905], ["Sc", 0.0054, 0.3358, 0.6866], ["O", 0.7628, 0.1018, 0.839], ["O", 0.4793, 0.4804, 0.9612], ["Sc", 0.0001, 0.1682, 0.9294], ["O", 0.6591, 0.5032, 0.8459], ["O", 0.176, 0.3184, 0.957], ["O", 0.3914, 0.1696, 0.904], ["O", 0.416, 0.5315, 0.8356], ["Sc", 0.53, 0.3405, 0.8767], ["O", 0.9256, 0.2911, 0.8986], ["Sc", 0.8432, 0.5774, 0.8704], ["Sc", 0.1852, 0.2601, 0.8156], ["O", 0.3174, 0.2326, 0.7858], ["O", 0.1004, 0.0405, 0.7321], ["Hf", 0.3402, 0.3154, 0.934], ["Sc", 0.1523, 0.4728, 0.7467], ["Sc", 0.7591, 0.6055, 0.7588], ["O", 0.7319, 0.8168, 0.8396], ["Sc", 0.4007, 0.4165, 0.7562], ["O", 0.6616, 0.8362, 0.6726], ["O", 0.8525, 0.1994, 0.9556], ["Hf", 0.3413, 0.8445, 0.6996], ["O", 0.7999, 0.7021, 0.8995], ["O", 0.1552, 0.8381, 0.9586], ["O", 0.6863, 0.4311, 0.7304], ["O", 0.82, 0.6904, 0.9576], ["O", 0.1411, 0.9291, 0.9052], ["O", 0.3437, 0.1686, 0.6714], ["O", 0.3581, 0.2585, 0.8455], ["O", 0.4932, 0.7035, 0.7901], ["Sc", 0.0157, 0.6353, 0.695], ["Sc", 0.4938, 0.2847, 0.8112], ["Hf", 0.2825, 0.074, 0.7572], ["O", 0.3745, 0.2554, 0.7276], ["O", 0.244, 0.9599, 0.848], ["O", 0.903, 0.4344, 0.8474], ["Sc", 0.1515, 0.6702, 0.9381], ["O", 0.4555, 0.1015, 0.7865], ["Hf", 0.3221, 0.0017, 0.9326], ["O", 0.3476, 0.5276, 0.7267], ["O", 0.2246, 0.6492, 0.8507], ["O", 0.3294, 0.1574, 0.9603], ["O", 0.1663, 0.3228, 0.6681], ["O", 0.041, 0.5989, 0.8987], ["Sc", 0.9628, 0.1385, 0.7521], ["Sc", 0.9576, 0.433, 0.8024], ["O", 0.762, 0.7636, 0.783], ["Sc", 0.0814, 0.9026, 0.8233], ["Sc", 0.1976, 0.1899, 0.6958], ["O", 0.2497, 0.4186, 0.7807], ["Sc", 0.6869, 0.0143, 0.6974], ["O", 0.9714, 0.4528, 0.7201], ["O", 0.8558, 0.6656, 0.6725], ["O", 0.5876, 0.2061, 0.8426], ["O", 0.6433, 0.6571, 0.7256], ["O", 0.6732, 0.1667, 0.7212], ["O", 0.9957, 0.731, 0.8476], ["Hf", 0.6249, 0.1065, 0.8052], ["O", 0.7271, 0.3734, 0.8957], ["Sc", 0.8485, 0.002, 0.8181], ["O", 0.6461, 0.3447, 0.6712], ["Sc", 0.7692, 0.2528, 0.8661], ["O", 0.0049, 0.0185, 0.9588], ["O", 0.9569, 0.3132, 0.7678], ["O", 0.8958, 0.5584, 0.7786], ["Sc", 0.7936, 0.3364, 0.7447], ["O", 0.5686, 0.7492, 0.9052], ["Hf", 0.6017, 0.6296, 0.8183], ["O", 0.3556, 0.6938, 0.6717], ["O", 0.0187, 0.1057, 0.7912], ["O", 0.6788, 0.3301, 0.9586], ["O", 0.9435, 0.7249, 0.7297], ["O", 0.0263, 0.0104, 0.6735], ["Sc", 0.7451, 0.8382, 0.8838], ["O", 0.1887, 0.6982, 0.7259], ["Sc", 0.9298, 0.8877, 0.7085], ["Sc", 0.4829, 0.8148, 0.9361], ["O", 0.0541, 0.0548, 0.843], ["O", 0.1501, 0.8968, 0.7809], ["O", 0.7147, 0.0042, 0.7837], ["O", 0.1464, 0.5909, 0.7838], ["O", 0.9903, 0.5053, 0.9589], ["Sc", 0.2968, 0.5841, 0.8133], ["O", 0.4762, 0.9857, 0.9566], ["O", 0.1758, 0.8107, 0.6725], ["O", 0.18, 0.2338, 0.9033], ["O", 0.8149, 0.9716, 0.7271], ["O", 0.5049, 0.0097, 0.6734], ["Sc", 0.5064, 0.1885, 0.6998], ["O", 0.4975, 0.4514, 0.9064], ["O", 0.1046, 0.3819, 0.8304], ["O", 0.0902, 0.2809, 0.7224], ["O", 0.3608, 0.0062, 0.7245], ["Hf", 0.4921, 0.6611, 0.6974], ["Sc", 0.0803, 0.4649, 0.8688], ["Sc", 0.9607, 0.8597, 0.9311], ["O", 0.5702, 0.4766, 0.7854], ["Sc", 0.2097, 0.1013, 0.8748], ["O", 0.6245, 0.7919, 0.9602], ["Sc", 0.079, 0.7098, 0.7621], ["Sc", 0.1835, 0.7858, 0.8722], ["O", 0.5167, 0.5245, 0.6707], ["Sc", 0.6396, 0.822, 0.7597], ["Hf", 0.8351, 0.3562, 0.9345]]}, "structure_after_r2scan": {"lattice_angstrom": [[9.567, 5.524, 0.0], [-9.567, 5.524, 0.0], [0.0, 0.0, 44.549]], "sites_fractional": [["Ga", 0.0036, 0.4997, 0.6253], ["Ga", 0.1709, 0.8324, 0.6309], ["Ga", 0.005, 0.0013, 0.632], ["Ga", 0.171, 0.3317, 0.6277], ["Ga", 0.3359, 0.6688, 0.63], ["Ga", 0.337, 0.1665, 0.6306], ["Ga", 0.5023, 0.5004, 0.6289], ["Ga", 0.6698, 0.8333, 0.6312], ["Ga", 0.5031, 0.0011, 0.6309], ["Ga", 0.6669, 0.3339, 0.63], ["Ga", 0.8402, 0.668, 0.6301], ["Ga", 0.8351, 0.1644, 0.6289], ["N", 0.1722, 0.6694, 0.6144], ["N", 0.3364, 0.999, 0.6163], ["N", 0.1699, 0.1635, 0.6151], ["N", 0.3369, 0.5031, 0.6154], ["N", 0.5042, 0.8357, 0.6159], ["N", 0.5006, 0.3338, 0.6151], ["N", 0.6723, 0.6682, 0.616], ["N", 0.8373, 0.9979, 0.6161], ["N", 0.6683, 0.1674, 0.616], ["N", 0.8337, 0.4995, 0.6149], ["N", 0.0055, 0.8349, 0.6165], ["N", 0.0017, 0.3297, 0.614], ["Ga", 0.1685, 0.6683, 0.5711], ["Ga", 0.3338, 0.9998, 0.5722], ["Ga", 0.1669, 0.1653, 0.5717], ["Ga", 0.3339, 0.5009, 0.5715], ["Ga", 0.5009, 0.8341, 0.5721], ["Ga", 0.4996, 0.3331, 0.5716], ["Ga", 0.6678, 0.6675, 0.572], ["Ga", 0.8341, 0.9992, 0.5721], ["Ga", 0.6665, 0.1667, 0.5719], ["Ga", 0.8323, 0.4999, 0.5713], ["Ga", 0.001, 0.834, 0.5723], ["Ga", 1.0, 0.3321, 0.5708], ["N", 0.0, 0.5, 0.5572], ["N", 0.1667, 0.8333, 0.5572], ["N", 0.0, 0.0, 0.5572], ["N", 0.1667, 0.3333, 0.5572], ["N", 0.3333, 0.6667, 0.5572], ["N", 0.3333, 0.1667, 0.5572], ["N", 0.5, 0.5, 0.5572], ["N", 0.6667, 0.8333, 0.5572], ["N", 0.5, 0.0, 0.5572], ["N", 0.6667, 0.3333, 0.5572], ["N", 0.8333, 0.6667, 0.5572], ["N", 0.8333, 0.1667, 0.5572], ["Ga", 0.0, 0.5, 0.5132], ["Ga", 0.1667, 0.8333, 0.5132], ["Ga", 0.0, 0.0, 0.5132], ["Ga", 0.1667, 0.3333, 0.5132], ["Ga", 0.3333, 0.6667, 0.5132], ["Ga", 0.3333, 0.1667, 0.5132], ["Ga", 0.5, 0.5, 0.5132], ["Ga", 0.6667, 0.8333, 0.5132], ["Ga", 0.5, 0.0, 0.5132], ["Ga", 0.6667, 0.3333, 0.5132], ["Ga", 0.8333, 0.6667, 0.5132], ["Ga", 0.8333, 0.1667, 0.5132], ["N", 0.1667, 0.6667, 0.4989], ["N", 0.3333, 1.0, 0.4989], ["N", 0.1667, 0.1667, 0.4989], ["N", 0.3333, 0.5, 0.4989], ["N", 0.5, 0.8333, 0.4989], ["N", 0.5, 0.3333, 0.4989], ["N", 0.6667, 0.6667, 0.4989], ["N", 0.8333, 1.0, 0.4989], ["N", 0.6667, 0.1667, 0.4989], ["N", 0.8333, 0.5, 0.4989], ["N", 0.0, 0.8333, 0.4989], ["N", 1.0, 0.3333, 0.4989], ["Ga", 0.1667, 0.6667, 0.4549], ["Ga", 0.3333, 1.0, 0.4549], ["Ga", 0.1667, 0.1667, 0.4549], ["Ga", 0.3333, 0.5, 0.4549], ["Ga", 0.5, 0.8333, 0.4549], ["Ga", 0.5, 0.3333, 0.4549], ["Ga", 0.6667, 0.6667, 0.4549], ["Ga", 0.8333, 1.0, 0.4549], ["Ga", 0.6667, 0.1667, 0.4549], ["Ga", 0.8333, 0.5, 0.4549], ["Ga", 0.0, 0.8333, 0.4549], ["Ga", 1.0, 0.3333, 0.4549], ["N", 0.0, 0.5, 0.4406], ["N", 0.1667, 0.8333, 0.4406], ["N", 0.0, 0.0, 0.4406], ["N", 0.1667, 0.3333, 0.4406], ["N", 0.3333, 0.6667, 0.4406], ["N", 0.3333, 0.1667, 0.4406], ["N", 0.5, 0.5, 0.4406], ["N", 0.6667, 0.8333, 0.4406], ["N", 0.5, 0.0, 0.4406], ["N", 0.6667, 0.3333, 0.4406], ["N", 0.8333, 0.6667, 0.4406], ["N", 0.8333, 0.1667, 0.4406], ["Ga", 0.0, 0.5, 0.3966], ["Ga", 0.1667, 0.8333, 0.3966], ["Ga", 0.0, 0.0, 0.3966], ["Ga", 0.1667, 0.3333, 0.3966], ["Ga", 0.3333, 0.6667, 0.3966], ["Ga", 0.3333, 0.1667, 0.3966], ["Ga", 0.5, 0.5, 0.3966], ["Ga", 0.6667, 0.8333, 0.3966], ["Ga", 0.5, 0.0, 0.3966], ["Ga", 0.6667, 0.3333, 0.3966], ["Ga", 0.8333, 0.6667, 0.3966], ["Ga", 0.8333, 0.1667, 0.3966], ["N", 0.1667, 0.6667, 0.3823], ["N", 0.3333, 1.0, 0.3823], ["N", 0.1667, 0.1667, 0.3823], ["N", 0.3333, 0.5, 0.3823], ["N", 0.5, 0.8333, 0.3823], ["N", 0.5, 0.3333, 0.3823], ["N", 0.6667, 0.6667, 0.3823], ["N", 0.8333, 1.0, 0.3823], ["N", 0.6667, 0.1667, 0.3823], ["N", 0.8333, 0.5, 0.3823], ["N", 0.0, 0.8333, 0.3823], ["N", 1.0, 0.3333, 0.3823], ["H", 0.3333, 1.0, 0.3594], ["H", 0.1667, 0.1667, 0.3594], ["H", 0.3333, 0.5, 0.3594], ["H", 0.5, 0.8333, 0.3594], ["H", 0.6667, 0.6667, 0.3594], ["H", 0.6667, 0.1667, 0.3594], ["H", 0.8333, 0.5, 0.3594], ["H", 0.0, 0.8333, 0.3594], ["H", 1.0, 0.3333, 0.3594], ["Ga", 0.9953, 0.4996, 0.0015], ["Ga", 0.162, 0.8349, 0.0013], ["Ga", 0.9987, 0.0036, 0.9998], ["Ga", 0.1661, 0.3335, 0.9985], ["Ga", 0.3297, 0.6651, 1.0], ["Ga", 0.3298, 0.1659, 0.0024], ["Ga", 0.4957, 0.4986, 0.0022], ["Ga", 0.6609, 0.8286, 0.0002], ["Ga", 0.4972, 0.0003, 0.999], ["Ga", 0.6637, 0.3336, 0.9996], ["Ga", 0.8288, 0.6691, 0.9989], ["Ga", 0.8314, 0.1688, 0.9978], ["N", 0.1632, 0.6673, 0.0142], ["N", 0.3313, 0.999, 0.0147], ["N", 0.1645, 0.1682, 0.0151], ["N", 0.3284, 0.5, 0.0147], ["N", 0.4951, 0.8335, 0.0142], ["N", 0.4983, 0.3316, 0.0151], ["N", 0.6633, 0.6648, 0.0154], ["N", 0.8285, 0.0006, 0.013], ["N", 0.6645, 0.1655, 0.0134], ["N", 0.83, 0.5025, 0.0142], ["N", 0.9961, 0.835, 0.0143], ["N", 0.9989, 0.3333, 0.0136], ["Ga", 0.1665, 0.6668, 0.0583], ["Ga", 0.3337, 0.9998, 0.0585], ["Ga", 0.1661, 0.1671, 0.0585], ["Ga", 0.3321, 0.4998, 0.0583], ["Ga", 0.4994, 0.8336, 0.0579], ["Ga", 0.5005, 0.3332, 0.0586], ["Ga", 0.6669, 0.6667, 0.0585], ["Ga", 0.8325, 0.0004, 0.0574], ["Ga", 0.6666, 0.1663, 0.0576], ["Ga", 0.8325, 0.5008, 0.058], ["Ga", 0.9989, 0.8334, 0.0581], ["Ga", 0.0001, 0.3328, 0.0577], ["N", 0.0, 0.5, 0.0727], ["N", 0.1667, 0.8333, 0.0727], ["N", 0.0, 0.0, 0.0727], ["N", 0.1667, 0.3333, 0.0727], ["N", 0.3333, 0.6667, 0.0727], ["N", 0.3333, 0.1667, 0.0727], ["N", 0.5, 0.5, 0.0727], ["N", 0.6667, 0.8333, 0.0727], ["N", 0.5, 0.0, 0.0727], ["N", 0.6667, 0.3333, 0.0727], ["N", 0.8333, 0.6667, 0.0727], ["N", 0.8333, 0.1667, 0.0727], ["Ga", 0.0, 0.5, 0.1166], ["Ga", 0.1667, 0.8333, 0.1166], ["Ga", 0.0, 0.0, 0.1166], ["Ga", 0.1667, 0.3333, 0.1166], ["Ga", 0.3333, 0.6667, 0.1166], ["Ga", 0.3333, 0.1667, 0.1166], ["Ga", 0.5, 0.5, 0.1166], ["Ga", 0.6667, 0.8333, 0.1166], ["Ga", 0.5, 0.0, 0.1166], ["Ga", 0.6667, 0.3333, 0.1166], ["Ga", 0.8333, 0.6667, 0.1166], ["Ga", 0.8333, 0.1667, 0.1166], ["N", 0.1667, 0.6667, 0.131], ["N", 0.3333, 1.0, 0.131], ["N", 0.1667, 0.1667, 0.131], ["N", 0.3333, 0.5, 0.131], ["N", 0.5, 0.8333, 0.131], ["N", 0.5, 0.3333, 0.131], ["N", 0.6667, 0.6667, 0.131], ["N", 0.8333, 1.0, 0.131], ["N", 0.6667, 0.1667, 0.131], ["N", 0.8333, 0.5, 0.131], ["N", 0.0, 0.8333, 0.131], ["N", 1.0, 0.3333, 0.131], ["Ga", 0.1667, 0.6667, 0.1749], ["Ga", 0.3333, 1.0, 0.1749], ["Ga", 0.1667, 0.1667, 0.1749], ["Ga", 0.3333, 0.5, 0.1749], ["Ga", 0.5, 0.8333, 0.1749], ["Ga", 0.5, 0.3333, 0.1749], ["Ga", 0.6667, 0.6667, 0.1749], ["Ga", 0.8333, 1.0, 0.1749], ["Ga", 0.6667, 0.1667, 0.1749], ["Ga", 0.8333, 0.5, 0.1749], ["Ga", 0.0, 0.8333, 0.1749], ["Ga", 1.0, 0.3333, 0.1749], ["N", 0.0, 0.5, 0.1893], ["N", 0.1667, 0.8333, 0.1893], ["N", 0.0, 0.0, 0.1893], ["N", 0.1667, 0.3333, 0.1893], ["N", 0.3333, 0.6667, 0.1893], ["N", 0.3333, 0.1667, 0.1893], ["N", 0.5, 0.5, 0.1893], ["N", 0.6667, 0.8333, 0.1893], ["N", 0.5, 0.0, 0.1893], ["N", 0.6667, 0.3333, 0.1893], ["N", 0.8333, 0.6667, 0.1893], ["N", 0.8333, 0.1667, 0.1893], ["Ga", 0.0, 0.5, 0.2332], ["Ga", 0.1667, 0.8333, 0.2332], ["Ga", 0.0, 0.0, 0.2332], ["Ga", 0.1667, 0.3333, 0.2332], ["Ga", 0.3333, 0.6667, 0.2332], ["Ga", 0.3333, 0.1667, 0.2332], ["Ga", 0.5, 0.5, 0.2332], ["Ga", 0.6667, 0.8333, 0.2332], ["Ga", 0.5, 0.0, 0.2332], ["Ga", 0.6667, 0.3333, 0.2332], ["Ga", 0.8333, 0.6667, 0.2332], ["Ga", 0.8333, 0.1667, 0.2332], ["N", 0.1667, 0.6667, 0.2476], ["N", 0.3333, 1.0, 0.2476], ["N", 0.1667, 0.1667, 0.2476], ["N", 0.3333, 0.5, 0.2476], ["N", 0.5, 0.8333, 0.2476], ["N", 0.5, 0.3333, 0.2476], ["N", 0.6667, 0.6667, 0.2476], ["N", 0.8333, 1.0, 0.2476], ["N", 0.6667, 0.1667, 0.2476], ["N", 0.8333, 0.5, 0.2476], ["N", 0.0, 0.8333, 0.2476], ["N", 1.0, 0.3333, 0.2476], ["H", 0.3333, 1.0, 0.2705], ["H", 0.1667, 0.1667, 0.2705], ["H", 0.3333, 0.5, 0.2705], ["H", 0.5, 0.8333, 0.2705], ["H", 0.6667, 0.6667, 0.2705], ["H", 0.6667, 0.1667, 0.2705], ["H", 0.8333, 0.5, 0.2705], ["H", 0.0, 0.8333, 0.2705], ["H", 1.0, 0.3333, 0.2705], ["O", 0.8377, 0.162, 0.6706], ["O", 0.5139, 0.8334, 0.7216], ["O", 0.8936, 0.9823, 0.9071], ["O", 0.0159, 0.4965, 0.6656], ["O", 0.3184, 0.8309, 0.9107], ["O", 0.3119, 0.6664, 0.958], ["Sc", 0.6784, 0.5176, 0.6919], ["Sc", 0.6274, 0.6285, 0.9343], ["O", 0.7346, 0.2836, 0.791], ["Sc", 0.0047, 0.3314, 0.6872], ["O", 0.7572, 0.0983, 0.8406], ["O", 0.4792, 0.4792, 0.9615], ["Sc", 0.9981, 0.1675, 0.9295], ["O", 0.659, 0.5051, 0.8462], ["O", 0.1757, 0.3188, 0.9573], ["O", 0.3906, 0.1705, 0.9043], ["O", 0.4124, 0.5239, 0.8348], ["Sc", 0.5284, 0.3423, 0.8767], ["O", 0.9249, 0.2926, 0.8988], ["Sc", 0.8431, 0.5773, 0.8705], ["Sc", 0.185, 0.2592, 0.8161], ["O", 0.3115, 0.2237, 0.7861], ["O", 0.0955, 0.0319, 0.7323], ["Hf", 0.3391, 0.3148, 0.9341], ["Sc", 0.1529, 0.4684, 0.747], ["Sc", 0.7539, 0.5968, 0.7582], ["O", 0.7316, 0.8146, 0.8393], ["Sc", 0.3951, 0.4055, 0.7565], ["O", 0.6631, 0.8345, 0.6728], ["O", 0.8523, 0.2017, 0.9559], ["Hf", 0.3423, 0.8416, 0.7], ["O", 0.799, 0.7014, 0.8999], ["O", 0.1561, 0.8385, 0.9588], ["O", 0.6776, 0.421, 0.73], ["O", 0.8189, 0.6918, 0.958], ["O", 0.1399, 0.9291, 0.9057], ["O", 0.3427, 0.1657, 0.6717], ["O", 0.3549, 0.2562, 0.8458], ["O", 0.4906, 0.7048, 0.7909], ["Sc", 0.0176, 0.6325, 0.695], ["Sc", 0.488, 0.2772, 0.8114], ["Hf", 0.2788, 0.0657, 0.7574], ["O", 0.3695, 0.2465, 0.728], ["O", 0.2419, 0.9593, 0.8481], ["O", 0.9013, 0.4334, 0.8475], ["Sc", 0.1516, 0.672, 0.9378], ["O", 0.4521, 0.0952, 0.7872], ["Hf", 0.3212, 0.0022, 0.9326], ["O", 0.3518, 0.5246, 0.7275], ["O", 0.2237, 0.6468, 0.851], ["O", 0.3272, 0.1559, 0.9606], ["O", 0.164, 0.3172, 0.6684], ["O", 0.039, 0.5993, 0.8986], ["Sc", 0.9639, 0.1326, 0.7526], ["Sc", 0.955, 0.4248, 0.8026], ["O", 0.7545, 0.7525, 0.7824], ["Sc", 0.0795, 0.9032, 0.8232], ["Sc", 0.1931, 0.1816, 0.6961], ["O", 0.2472, 0.4137, 0.7812], ["Sc", 0.6868, 0.0123, 0.6978], ["O", 0.973, 0.45, 0.7206], ["O", 0.8575, 0.6632, 0.6724], ["O", 0.5846, 0.2053, 0.8429], ["O", 0.6518, 0.6585, 0.7242], ["O", 0.6738, 0.164, 0.7216], ["O", 0.9948, 0.7314, 0.8475], ["Hf", 0.6214, 0.1005, 0.8061], ["O", 0.7249, 0.3738, 0.8959], ["Sc", 0.8479, 0.0039, 0.8195], ["O", 0.6459, 0.3411, 0.671], ["Sc", 0.7655, 0.2528, 0.8665], ["O", 0.0038, 0.0187, 0.9589], ["O", 0.9564, 0.3069, 0.7678], ["O", 0.8892, 0.5441, 0.777], ["Sc", 0.7939, 0.3342, 0.7452], ["O", 0.5672, 0.7485, 0.9052], ["Hf", 0.5999, 0.6262, 0.818], ["O", 0.3567, 0.6897, 0.6719], ["O", 0.0178, 0.0999, 0.7921], ["O", 0.6815, 0.3336, 0.9589], ["O", 0.9399, 0.7163, 0.7296], ["O", 0.0216, 0.0045, 0.6738], ["Sc", 0.7433, 0.8351, 0.8835], ["O", 0.1891, 0.6954, 0.7261], ["Sc", 0.9222, 0.8789, 0.7087], ["Sc", 0.4816, 0.815, 0.936], ["O", 0.0511, 0.0532, 0.8442], ["O", 0.1461, 0.8889, 0.781], ["O", 0.7149, 0.0008, 0.785], ["O", 0.1424, 0.5842, 0.7842], ["O", 0.9913, 0.5075, 0.9591], ["Sc", 0.2969, 0.5843, 0.8134], ["O", 0.4757, 0.9856, 0.9567], ["O", 0.1778, 0.8077, 0.6726], ["O", 0.1777, 0.2321, 0.9038], ["O", 0.8126, 0.9687, 0.7278], ["O", 0.5054, 0.0074, 0.6737], ["Sc", 0.5068, 0.1879, 0.7005], ["O", 0.4945, 0.4519, 0.9064], ["O", 0.0998, 0.3776, 0.8307], ["O", 0.0918, 0.2765, 0.7228], ["O", 0.3621, 0.0024, 0.725], ["Hf", 0.4939, 0.6585, 0.6976], ["Sc", 0.0778, 0.4621, 0.869], ["Sc", 0.9578, 0.8595, 0.931], ["O", 0.5654, 0.4691, 0.7854], ["Sc", 0.2072, 0.0998, 0.8752], ["O", 0.6205, 0.7896, 0.9605], ["Sc", 0.0744, 0.7015, 0.762], ["Sc", 0.1825, 0.7847, 0.8718], ["O", 0.5177, 0.5226, 0.6706], ["Sc", 0.6385, 0.8208, 0.7602], ["Hf", 0.8362, 0.3588, 0.9346]]}, "definitions": "The barrier for holes is the channel's valence edge less the insulator's, and that for electrons is the insulator's conduction edge less the channel's. By our own rule, the glass's valence edge passes over one filled level for every 20 anions, which in oxides usually puts it 0.2 to 0.7 eV under the highest, and with nitrogen can put it further. Its conduction edge passes over up to as many empty levels that are spread over fewer than ten atoms.", "run_times": ["r²SCAN and HSE06 on the channel's crystal (4 atoms): 11 s on 16 vCPUs (Intel Xeon).", "melt, quench and vibrations of the glass with PET-MAD, 6 runs (104 atoms): 899 to 1,171 s each on 4 vCPUs (Intel Xeon).", "r²SCAN relaxation of the glass in the DFT code, 6 runs (104 atoms): 169 to 584 s each on 16 vCPUs (AMD EPYC, Intel Xeon).", "levels of the glass in the DFT code, once with HSE06 and twice with dielectric-dependent PBE0, 6 runs (104 atoms): 291 to 599 s each on 16 vCPUs (AMD EPYC, Intel Xeon).", "melt and quench of the insulator on the channel with PET-MAD, 10 runs (281 atoms): 545 to 2,305 s each on 16 vCPUs (AMD EPYC, Intel Xeon).", "r²SCAN relaxation of the stack in the DFT code, 10 runs (371 atoms): 350 to 603 s each on 16 vCPUs (AMD EPYC, Intel Xeon)."]}